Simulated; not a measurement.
{"formula": "K3Pm2YSe6", "space_group": "C2/m", "property": "effective masses", "method": {"name": "r²SCAN+rVV10 without spin–orbit coupling or phonons, as the bare bands' conductivity masses, averaged over each edge's carriers at 300 K", "program": "Our DFT code and BoltzTraP2 26.3.1", "known_error": "We have no test with 4f electrons in the core, and in our tests against HSE06 with spin–orbit coupling, r²SCAN's mean masses were 8% off for the electrons of 12 semiconductors and 13% off for the holes of nine, which were mostly too light."}, "notes": ["A carrier's mass is the harmonic mean over directions.", "The distance to the next band is the least at one k-point, among the states within 0.1 eV of the edge.", "Real 4f levels, which are left out, can lie within the gap, and then take the place of a band edge.", "Coordinates of k are in the reciprocal axes of the conventional cell.", "The remaining notes are on the crystal's structure and ground state.", "Pm is calculated as trivalent, with its 4f electrons held in the core, so their moment and levels are left out. Its PAW file is pslibrary's, regenerated with an added f projector that was set by agreement with VASP.", "The gap in r²SCAN+rVV10 is usually too narrow, but the 4f levels that are left out, above all Pr's and Tb's, can really lie inside a wide gap, and make the real one narrower still."], "values": {"electron_mass_mₑ": 0.53, "electron_masses_by_direction_mₑ": {"along a": 0.47, "along b": 0.47, "normal to the ab plane": 0.73}, "electron_density_of_states_mass_mₑ": 1.4, "effective_density_of_conduction_states_at_300_K_per_cm3": 4e+19, "conduction_bottom_at": "zone-boundary point k = (0, 1, 0)", "distance_to_the_next_conduction_band_eV": 0.36, "hole_mass_mₑ": 0.73, "hole_masses_by_direction_mₑ": {"along b": 0.53, "along a": 0.53, "normal to the ab plane": 2.8}, "hole_density_of_states_mass_mₑ": 1.4, "effective_density_of_valence_states_at_300_K_per_cm3": 4.1e+19, "valence_top_at": "Γ", "distance_to_the_next_valence_band_eV": 0.0}, "structure": {"cell": {"a": 7.357, "b": 12.743, "c": 7.951, "beta": 107.98}, "sites": [["K", "2a", 0, 0, 0], ["K", "4g", 0, 0.332, 0], ["Pm", "4h", 0, 0.1665, 0.5], ["Y", "2d", 0, 0.5, 0.5], ["Se", "4i", 0.2432, 0, 0.7115], ["Se", "8j", 0.2341, 0.3363, 0.7112]], "relaxed_in": "r²SCAN+rVV10", "starting_structure": "a calculated one from the Alexandria database"}, "ground_state": {"method": "r²SCAN+rVV10", "program": "our DFT code", "energy_above_hull_meV_per_atom": 2, "magnetic_order_without_4f_moments": "none"}, "notes_on_the_results": {"notes": ["Two bands meet at the valence top, to within 5 meV."]}, "run_times": {"this_property": ["Our DFT code, r²SCAN+rVV10 single point with band energies, 6 runs (12 atoms, 3×3×3 k-mesh): from 11 s (bands at 261 k-points) to 43 s (bands at 320 k-points) on 16 vCPUs, summing to 2.2 min.", "BoltzTraP2, band interpolation and Boltzmann transport (12 atoms, 6 bands, 770 irreducible k-points): 31 s on 4 vCPUs (AMD EPYC).", "Together these used 38 vCPU-minutes."]}}